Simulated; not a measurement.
{"material": "Hf0.25Zr0.75O2 with Ca on 3.12% of the cation sites and compensating vacancies on 1.56% of the O sites, stress-free", "series": ["Fluorite oxides with 1 Ca on cation sites and 1 anion vacancy, in a cell of 32 formula units, stress-free: the host changes", "Hf0.25Zr0.75O2 with 1 X on cation sites and 1 anion vacancy, in a cell of 32 formula units, stress-free: the element X changes", "Hf0.25Zr0.75O2 with n Ca on cation sites and n anion vacancies, in a cell of 32 formula units, stress-free: the number n changes"], "method": "Plane-wave PAW DFT in our DFT code, with static nuclei, in a neutral periodic cell of 32 formula units, Zr24Hf7CaO63. Structures were searched with the learned potential PET-MAD, which also proposed the steps, and relaxed on r²SCAN+rVV10's forces at the k-point (¼, ¼, ¼). Values in r²SCAN, PBEsol and LDA are each relaxed again in that functional, on its own lattice, and HSE06's are single points on the r²SCAN+rVV10 structures. Energies, gaps and charges are taken on four k-points that include Γ, after a search for lower electronic states, which also tries spin in the main method, and in the others if the gap is narrow. A gap is between the last filled and the first empty level there, a defect's included. The smooth cutoff is centred at 570 eV, or 510 eV in HSE06. The cell's edges are free and its angles held. The polar phase's long axis is a, its polar and spacer layers alternate along b, and its polar axis is c. Space groups are those of the pure oxides. The starting state was tested for a plateau by relaxing its atoms further, towards 0.001 eV/Å, and then its cell if they moved, and any fall of over 0.5 meV per formula unit was kept. The reversed states and any minimum on a route weren't tested so. The cations are in one fixed quasi-random arrangement. Coordinations are Hoppe's effective ones, with their weighted bond lengths. The dopants' and vacancies' sites aren't searched again in the reversed state, so it can differ in energy. Uniform reversal is a climbing elastic band on which the rows of anions along c are held in step, as is the ions' net shift along a and b. The atoms are otherwise free. A barrier is its top over the starting state. That top wasn't tested for a second unstable direction, so a lower way may lie beside it. The polarisation is half the charge that a reversal moves along c, by Berry phases. Those phases, and the images' and the reversed state's energies, are at (¼, ¼, ¼). The steepest slope is the field along c at which the band's own path would run downhill throughout. Nothing is relaxed in a field, so it only estimates the intrinsic coercive field. Real films switch by nuclei and moving walls, at lower fields. The free path holds no atoms, and its barrier depends on the cell's size. It was searched with PET-MAD, on which its way between the saddles rests. The other methods have only the saddle that is highest in the main one.", "known_errors": ["The checks against measurements give mean differences, for r²SCAN+rVV10 unless another method is named. Our marks were set beforehand. A value's is in brackets, and changes between compositions or stresses have to be within 50% of their size, with 80% going the right way.", "The polarisation by the tetragonal route, against spontaneous ones inferred from Y-doped HfO2 films: 12% off on 3 values (mark 20%). This met our marks.", "That polarisation, against √3 times the remanent one of (111) HfO2 films with Ce, Y or Zr: 2.1 times as large on 5 values (mark 20%); the changes are 46% off; 2 of 2 go the right way. This missed our marks. A remanent value counts only the part of a film that is polar and switches.", "The steepest slope of a uniform reversal's energy against its polarisation, on the route where it's least, against the coercive fields along c of (111) HfO2 films with Ce, Y or Zr: 7.7 times as large on 5 values (mark 50%). This missed our marks. Films switch by nuclei and moving walls.", "Barriers have no measured values. Other dopants weren't checked, nor the effects of vacancies or strain.", "VASP's r²SCAN+rVV10 differs by 4% on 22 barriers (of 74 meV per formula unit on average).", "In undoped crystals, on 24 barriers (of 106 meV per formula unit on average), the differences from the RPA are 5% for r²SCAN+rVV10, 7% for r²SCAN, 5% for PBEsol, 9% for LDA and 12% for HSE06.", "The free path is searched twice, the second time harder, and the lower sound one is kept. ", "Our DFT code warns that the Berry phases' mesh is coarse, but 2×2×4 k-points changed 15 polarisations by 0.3% at most.", "Another quasi-random arrangement of the dopants changed 48 uniform barriers by 11% on average, and 37 meV per formula unit at most."], "starting_state": {"r²SCAN+rVV10": {"a_b_c_A": [5.264, 5.055, 5.093], "volume_per_cation_site_A3": 33.88, "by_element": {"Ca": {"coordination": 5.9, "bond_A": 2.3, "bader_charge_e": 1.58}, "Zr": {"coordination": 6.6, "bond_A": 2.142, "bader_charge_e": 2.69}, "Hf": {"coordination": 6.8, "bond_A": 2.133, "bader_charge_e": 2.73}, "O": {"coordination": 3.4, "bond_A": 2.141, "bader_charge_e": -1.35}}, "mean_anion_shifts_from_fluorite_A": {"tetragonal_along_a": 0.345, "polar_along_c": 0.275, "antipolar_along_c": 0.27}}, "gap_eV": {"r²SCAN+rVV10": 3.9, "HSE06": 5.04}}, "uniform_reversal": {"by the tetragonal structure": {"motion": "The threefold oxygens go back through their fluorite sites, and the same layers end polar.", "barrier_meV_per_formula_unit": {"r²SCAN+rVV10": 38.2, "r²SCAN": 38.1, "PBEsol": 36.9, "LDA": 33.2, "HSE06": 36.6}, "polarisation_uC_per_cm2": {"r²SCAN+rVV10": 48.6, "r²SCAN": 47.0, "PBEsol": 49.4, "LDA": 51.1}, "steepest_slope_as_a_field_there_and_back_MV_per_cm": {"r²SCAN+rVV10": [9.4, 7.0], "r²SCAN": [9.1, 7.0], "PBEsol": [9.2, 7.0], "LDA": [8.5, 6.6]}, "reversed_state's_energy_meV_per_formula_unit": {"r²SCAN+rVV10": 16.2, "r²SCAN": 15.4, "PBEsol": 14.5, "LDA": 14.8}, "r²SCAN+rVV10": {"tetragonal_minimum": "yes", "anions'_mean_travel_against_the_cations_A": 0.53, "effective_charge_of_an_anion_over_that_travel_e": -1.97, "images": {"charge_switched_uC_per_cm2": [0.0, 6.4, 12.7, 19.6, 27.4, 36.3, 47.1, 58.8, 67.8, 74.1, 83.7, 90.7, 97.1], "energy_meV_per_formula_unit": [0.0, 5.6, 17.7, 29.4, 34.0, 29.5, 24.0, 29.4, 36.4, 38.1, 31.2, 21.1, 16.2], "largest_force_left_eV_per_A": 0.03}}, "top": {"r²SCAN+rVV10": {"a_b_c_A": [5.23, 5.088, 5.096], "volume_per_cation_site_A3": 33.9, "by_element": {"Ca": {"coordination": 6.4, "bond_A": 2.303, "bader_charge_e": 1.58}, "Zr": {"coordination": 6.4, "bond_A": 2.139, "bader_charge_e": 2.69}, "Hf": {"coordination": 6.3, "bond_A": 2.12, "bader_charge_e": 2.73}, "O": {"coordination": 3.3, "bond_A": 2.139, "bader_charge_e": -1.35}}, "mean_anion_shifts_from_fluorite_A": {"tetragonal_along_a": 0.292, "polar_along_c": -0.121, "antipolar_along_c": -0.099}}, "gap_eV": {"r²SCAN+rVV10": 4.28, "HSE06": 5.41}}}, "with the layers changing roles": {"motion": "The spacer layers turn polar as the polar ones turn into spacers. Halfway is the Pbcn structure, or the tetragonal one where the antipolar shift vanishes.", "barrier_meV_per_formula_unit": {"r²SCAN+rVV10": 46.3, "r²SCAN": 45.3, "PBEsol": 45.4, "LDA": 43.4, "HSE06": 44.7}, "polarisation_uC_per_cm2": {"r²SCAN+rVV10": 49.3, "r²SCAN": 47.3, "PBEsol": 49.8, "LDA": 51.7}, "steepest_slope_as_a_field_there_and_back_MV_per_cm": {"r²SCAN+rVV10": [8.9, 8.9], "r²SCAN": [9.5, 8.7], "PBEsol": [9.3, 8.7], "LDA": [8.6, 8.5]}, "reversed_state's_energy_meV_per_formula_unit": {"r²SCAN+rVV10": 16.7, "r²SCAN": 15.9, "PBEsol": 17.4, "LDA": 19.2}, "antipolar_shift_near_halfway_A": {"r²SCAN+rVV10": 0.01, "r²SCAN": 0.01, "PBEsol": 0.01, "LDA": 0.01}, "r²SCAN+rVV10": {"anions'_mean_travel_against_the_cations_A": 0.539, "effective_charge_of_an_anion_over_that_travel_e": -1.97, "images": {"charge_switched_uC_per_cm2": [0.0, 5.2, 10.4, 16.6, 22.3, 28.9, 37.6, 49.6, 61.4, 69.4, 74.0, 82.3, 87.9, 93.2, 98.6], "energy_meV_per_formula_unit": [0.0, 3.8, 12.7, 24.2, 33.1, 36.6, 32.9, 28.0, 37.5, 44.6, 46.2, 39.6, 29.6, 20.5, 16.7], "largest_force_left_eV_per_A": 0.06}}, "top": {"r²SCAN+rVV10": {"a_b_c_A": [5.234, 5.091, 5.096], "volume_per_cation_site_A3": 33.95, "by_element": {"Ca": {"coordination": 6.4, "bond_A": 2.314, "bader_charge_e": 1.58}, "Zr": {"coordination": 6.3, "bond_A": 2.136, "bader_charge_e": 2.69}, "Hf": {"coordination": 6.3, "bond_A": 2.12, "bader_charge_e": 2.73}, "O": {"coordination": 3.2, "bond_A": 2.136, "bader_charge_e": -1.35}}, "mean_anion_shifts_from_fluorite_A": {"tetragonal_along_a": 0.296, "polar_along_c": -0.12, "antipolar_along_c": 0.109}}, "gap_eV": {"r²SCAN+rVV10": 4.2, "HSE06": 5.33}}}, "across the cation planes": {"motion": "The threefold oxygens go on through a plane of cations, by the Pbcm structure. That moves charge the opposite way to the other two routes.", "barrier_meV_per_formula_unit": {"r²SCAN+rVV10": 138.6, "r²SCAN": 150.2, "PBEsol": 142.4, "LDA": 139.8, "HSE06": 169.9}, "polarisation_uC_per_cm2": {"r²SCAN+rVV10": 65.7, "r²SCAN": 66.7, "PBEsol": 65.4, "LDA": 65.5}, "steepest_slope_as_a_field_there_and_back_MV_per_cm": {"r²SCAN+rVV10": [15.3, 15.4], "r²SCAN": [16.1, 16.3], "PBEsol": [15.8, 15.9], "LDA": [16.1, 16.2]}, "reversed_state's_energy_meV_per_formula_unit": {"r²SCAN+rVV10": 0.2, "r²SCAN": 0.2, "PBEsol": 0.1, "LDA": 0.1}, "r²SCAN+rVV10": {"anions'_mean_travel_against_the_cations_A": 0.702, "effective_charge_of_an_anion_over_that_travel_e": -2.01, "images": {"charge_switched_uC_per_cm2": [0.0, 8.1, 18.2, 31.4, 47.5, 65.8, 84.0, 100.0, 113.1, 123.2, 131.3], "energy_meV_per_formula_unit": [0.0, 7.8, 33.4, 75.7, 118.9, 138.3, 119.0, 76.2, 33.9, 8.1, 0.2], "largest_force_left_eV_per_A": 0.06}}, "top": {"r²SCAN+rVV10": {"a_b_c_A": [5.297, 5.007, 4.994], "volume_per_cation_site_A3": 33.11, "by_element": {"Ca": {"coordination": 5.3, "bond_A": 2.279, "bader_charge_e": 1.58}, "Zr": {"coordination": 6.1, "bond_A": 2.125, "bader_charge_e": 2.67}, "Hf": {"coordination": 6.0, "bond_A": 2.106, "bader_charge_e": 2.72}, "O": {"coordination": 3.1, "bond_A": 2.111, "bader_charge_e": -1.34}}, "mean_anion_shifts_from_fluorite_A": {"tetragonal_along_a": 0.357, "polar_along_c": 0.615, "antipolar_along_c": 0.614}}, "gap_eV": {"r²SCAN+rVV10": 3.65, "HSE06": 4.74}}}}, "easiest_uniform_route": {"r²SCAN+rVV10": "by the tetragonal structure", "r²SCAN": "by the tetragonal structure", "PBEsol": "by the tetragonal structure", "LDA": "by the tetragonal structure", "HSE06": "by the tetragonal structure"}, "lowest_free_path_found": {"search": "PET-MAD relaxed 14 paths, towards 3 reversed states. The one that was kept, by its r²SCAN+rVV10 top, began as the route by the tetragonal structure, taken as a moving front. It has 2 high summits in PET-MAD, of which r²SCAN+rVV10 refined 1.", "barrier_meV_per_formula_unit": {"r²SCAN+rVV10": 32.7, "r²SCAN": 33.9, "PBEsol": 31.8, "LDA": 25.0, "HSE06": 33.2}, "r²SCAN+rVV10": {"barrier_eV_per_cell": 1.05, "barrier_over_the_lowest_uniform_one": 0.86, "rows_of_oxygen_at_the_top": {"under a fifth of the way": 0, "on their way": 7, "over four fifths of the way": 1}}, "top": {"r²SCAN+rVV10": {"a_b_c_A": [5.216, 5.086, 5.093], "volume_per_cation_site_A3": 33.78, "by_element": {"Ca": {"coordination": 6.7, "bond_A": 2.322, "bader_charge_e": 1.58}, "Zr": {"coordination": 6.5, "bond_A": 2.144, "bader_charge_e": 2.69}, "Hf": {"coordination": 6.4, "bond_A": 2.123, "bader_charge_e": 2.73}, "O": {"coordination": 3.3, "bond_A": 2.143, "bader_charge_e": -1.35}}, "mean_anion_shifts_from_fluorite_A": {"tetragonal_along_a": 0.279, "polar_along_c": -0.092, "antipolar_along_c": -0.069}}, "gap_eV": {"r²SCAN+rVV10": 4.36, "HSE06": 5.49}}}, "changes": {"from": "Hf0.25Zr0.75O2, stress-free", "the barrier to uniform reversal by the tetragonal structure, in meV per formula unit": {"r²SCAN+rVV10": -13.4, "r²SCAN": -12.4, "PBEsol": -13.0, "LDA": -14.1, "HSE06": -13.2, "methods_agree_on_the_sign": "yes"}, "the barrier to uniform reversal with the layers changing roles, in meV per formula unit": "Not compared, as the two cases' bands pass by different structures halfway.", "the barrier to uniform reversal across the cation planes, in meV per formula unit": {"r²SCAN+rVV10": 0.0, "r²SCAN": -1.8, "PBEsol": -1.2, "LDA": 0.3, "HSE06": -2.7, "methods_agree_on_the_sign": "too close to tell"}, "the barrier on the lowest free path found, in meV per formula unit": {"r²SCAN+rVV10": -18.4, "r²SCAN": -16.2, "PBEsol": -17.5, "LDA": -20.7, "HSE06": -16.2, "methods_agree_on_the_sign": "yes", "note": "The two paths differ in kind, as only one has its rows in step at its top."}, "the polarisation that reverses by the tetragonal structure, in μC/cm²": {"r²SCAN+rVV10": -5.1, "r²SCAN": -4.8, "PBEsol": -5.0, "LDA": -5.4, "methods_agree_on_the_sign": "yes"}, "the polarisation that reverses across the cation planes, in μC/cm²": {"r²SCAN+rVV10": -1.2, "r²SCAN": -1.5, "PBEsol": -1.2, "LDA": -0.9, "methods_agree_on_the_sign": "yes"}}, "r²SCAN+rVV10_structure_at_the_top_by_the_tetragonal_structure": {"cell_A": [[10.459, 0.0, 0.0], [0.0, 10.177, 0.0], [0.0, 0.0, 10.191]], "fractional_positions": {"Ca": "0.9975 0.0057 0.0257", "Zr": "0.9944 0.0049 0.5286; 0.0058 0.2397 0.2720; 0.9931 0.5050 0.0261; 0.9948 0.4932 0.5154; 0.0069 0.7504 0.2748; 0.0198 0.7324 0.7599; 0.2538 0.0022 0.2726; 0.2604 0.0105 0.7814; 0.2409 0.2477 0.0263; 0.2409 0.2489 0.5272; 0.2540 0.5064 0.2782; 0.2652 0.5080 0.7826; 0.2370 0.7496 0.0288; 0.4925 0.0067 0.0292; 0.4894 0.0089 0.5270; 0.4909 0.5048 0.5248; 0.5070 0.7470 0.2820; 0.5173 0.7486 0.7785; 0.7551 0.0016 0.2719; 0.7445 0.2522 0.5185; 0.7556 0.5011 0.2741; 0.7616 0.5056 0.7759; 0.7401 0.7420 0.0345; 0.7532 0.7514 0.5266", "Hf": "0.0094 0.2443 0.7784; 0.2467 0.7533 0.5256; 0.5035 0.2472 0.2764; 0.5113 0.2531 0.7785; 0.4889 0.5086 0.0329; 0.7446 0.0148 0.7647; 0.7417 0.2403 0.0267", "O": "0.1462 0.1241 0.1536; 0.1021 0.1168 0.3987; 0.1453 0.1116 0.6451; 0.1177 0.1267 0.8920; 0.0818 0.3598 0.1270; 0.1546 0.3676 0.3833; 0.0816 0.3528 0.6260; 0.1676 0.3653 0.8768; 0.1417 0.6122 0.1455; 0.1040 0.6200 0.3980; 0.1525 0.6180 0.6494; 0.1131 0.6163 0.8976; 0.1013 0.8563 0.1402; 0.1633 0.8632 0.3807; 0.0918 0.8546 0.6191; 0.1479 0.8653 0.8751; 0.3934 0.1388 0.1485; 0.3516 0.1348 0.3978; 0.3950 0.1424 0.6500; 0.3617 0.1404 0.9001; 0.3332 0.3984 0.1241; 0.4078 0.3901 0.3765; 0.3321 0.3978 0.6250; 0.4215 0.3987 0.8763; 0.3906 0.6405 0.1507; 0.3536 0.6349 0.3989; 0.4039 0.6424 0.6478; 0.3622 0.6413 0.9007; 0.3399 0.8967 0.1217; 0.4111 0.8901 0.3803; 0.3384 0.8969 0.6268; 0.4186 0.8957 0.8736; 0.6396 0.1123 0.1447; 0.6014 0.1181 0.3937; 0.6417 0.1296 0.6433; 0.6052 0.1167 0.8941; 0.5827 0.3562 0.1250; 0.6542 0.3634 0.3782; 0.5860 0.3719 0.6332; 0.6731 0.3551 0.8733; 0.6369 0.6127 0.1536; 0.6054 0.6202 0.4041; 0.6549 0.6310 0.6547; 0.6106 0.6153 0.9039; 0.5883 0.8595 0.1320; 0.6617 0.8626 0.3849; 0.5984 0.8798 0.6396; 0.6844 0.8650 0.8841; 0.8796 0.1444 0.1555; 0.8521 0.1227 0.4041; 0.8932 0.1330 0.6496; 0.8541 0.1267 0.8928; 0.8294 0.3979 0.1141; 0.9028 0.3791 0.3750; 0.8329 0.3928 0.6218; 0.9208 0.3988 0.8680; 0.8921 0.6315 0.1507; 0.8521 0.6258 0.3998; 0.9039 0.6246 0.6425; 0.8648 0.6543 0.8943; 0.8412 0.8815 0.1322; 0.9071 0.8792 0.3916; 0.8535 0.8797 0.6592"}}, "run_times": ["tighter r²SCAN+rVV10 relaxations of the phases in our DFT code, 4 runs (95 atoms): 64 to 92 s each on 8 vCPUs (AMD EPYC 9755).", "one route's r²SCAN+rVV10 relaxations and elastic bands in our DFT code, with starts and steps from PET-MAD, 3 runs (95 atoms): 857 to 1,589 s each on 8 vCPUs (AMD EPYC 9755).", "a search for paths with PET-MAD, and its r²SCAN+rVV10 saddles in our DFT code, 2 runs (95 atoms): 1,121 to 1,294 s each on 16 vCPUs (AMD EPYC 9755, Intel Xeon 6975P-C).", "r²SCAN+rVV10 single points in our DFT code, with a search for lower electronic states and Bader charges (95 atoms): 2,034 s on 8 vCPUs (AMD EPYC 9755).", "the phases, bands and saddle relaxed again in r²SCAN, in our DFT code, with steps from PET-MAD (95 atoms): 1,371 s on 8 vCPUs (AMD EPYC 9755).", "tighter r²SCAN relaxations of the phases in our DFT code (95 atoms): 225 s on 8 vCPUs (AMD EPYC 9755).", "r²SCAN single points in our DFT code, with a search for lower electronic states (95 atoms): 750 s on 8 vCPUs (AMD EPYC 9755).", "the phases, bands and saddle relaxed again in PBEsol, in our DFT code, with steps from PET-MAD (95 atoms): 962 s on 8 vCPUs (AMD EPYC 9755).", "tighter PBEsol relaxations of the phases in our DFT code (95 atoms): 182 s on 8 vCPUs (AMD EPYC 9755).", "PBEsol single points in our DFT code, with a search for lower electronic states (95 atoms): 197 s on 8 vCPUs (AMD EPYC 9755).", "the phases, bands and saddle relaxed again in LDA, in our DFT code, with steps from PET-MAD (95 atoms): 1,773 s on 8 vCPUs (AMD EPYC 9755).", "tighter LDA relaxations of the phases in our DFT code (95 atoms): 133 s on 8 vCPUs (AMD EPYC 9755).", "LDA single points in our DFT code, with a search for lower electronic states (95 atoms): 168 s on 8 vCPUs (AMD EPYC 9755).", "HSE06 single points in our DFT code, with a search for lower electronic states (95 atoms): 63 s on one H100.", "r²SCAN+rVV10 single points in our DFT code, with a search for lower electronic states and Berry phases (95 atoms): 1,973 s on 8 vCPUs (AMD EPYC 9755).", "r²SCAN single points in our DFT code, with a search for lower electronic states and Berry phases (95 atoms): 1,797 s on 8 vCPUs (AMD EPYC 9755).", "PBEsol single points in our DFT code, with a search for lower electronic states and Berry phases (95 atoms): 508 s on 8 vCPUs (AMD EPYC 9755).", "LDA single points in our DFT code, with a search for lower electronic states and Berry phases (95 atoms): 598 s on 8 vCPUs (AMD EPYC 9755)."]}